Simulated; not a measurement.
{"formula": "Ca5V3O12(O2)", "space_group": "P6_3/m", "property": "Raman spectrum", "method": {"name": "harmonic modes at Γ, from force constants by displacements in r²SCAN", "program": "The DFT code, with our own scripts for the modes and their symmetries", "known_error": "In our tests on 8 metals, half of 23 measured Raman lines were met within 2.1%, but three were 13 to 15% off."}, "notes": ["Only a few kinds of bond are examined in naming a mode's motion, so it may also stretch others.", "The lines' areas aren't calculated.", "Scattering by magnons is left out.", "The k-points can move a metal's low modes far: in our tests a denser mesh raised one by half in one metal, and made a large imaginary one real in another.", "The remaining notes are on the crystal's structure and ground state.", "r²SCAN can give a metal moments that are too large, or that the real one lacks, and can choose the wrong order."], "caution": "Some of these results are doubtful; see the notes after them.", "structure": {"cell": {"a": 9.866, "c": 6.912}, "sites": [["Ca", "4f", "1/3", "2/3", 0.0026], ["Ca", "6h", 0.2527, 0.0149, 0.25], ["V", "6h", 0.4058, 0.3754, 0.25], ["O", "4e", 0, 0, 0.095], ["O", "6h", 0.1651, 0.6635, 0.25], ["O", "6h", 0.5287, 0.1366, 0.25], ["O", "12i", 0.0883, 0.3421, 0.5548]], "relaxed_in": "r²SCAN", "starting_structure": "a guess, made by putting other elements into another crystal's structure, and relaxing or resizing it with learned potentials"}, "values": {"lines_allowed_by_symmetry": 35, "strongest_line_cm-1": null, "strongest_line_percent_of_area": null, "strongest_line_efficiency_1e-9_per_cm_per_sr": null, "total_efficiency_1e-9_per_cm_per_sr": null, "lines": [{"frequency_cm-1": 48, "symmetry": "E1g", "kinetic_energy_and_motion": "O 56%, Ca 34%"}, {"frequency_cm-1": 107, "symmetry": "Ag", "kinetic_energy_and_motion": "O 58%, V 23%, Ca 19%"}, {"frequency_cm-1": 108, "symmetry": "E2g", "kinetic_energy_and_motion": "Ca 44%, O 44%"}, {"frequency_cm-1": 118, "symmetry": "E1g", "kinetic_energy_and_motion": "Ca 43%, O 36%, V 21%"}, {"frequency_cm-1": 121, "symmetry": "E2g", "kinetic_energy_and_motion": "Ca 45%, O 33%, V 22%"}, {"frequency_cm-1": 133, "symmetry": "Ag", "kinetic_energy_and_motion": "Ca 36%, O 35%, V 29%"}, {"frequency_cm-1": 153, "symmetry": "E2g", "kinetic_energy_and_motion": "O 42%, Ca 32%, V 27%"}, {"frequency_cm-1": 185, "symmetry": "E1g", "kinetic_energy_and_motion": "O 52%, Ca 46%"}, {"frequency_cm-1": 195, "symmetry": "E2g", "kinetic_energy_and_motion": "O 50%, Ca 40%"}, {"frequency_cm-1": 208, "symmetry": "Ag", "kinetic_energy_and_motion": "Ca 52%, O 41%"}, {"frequency_cm-1": 210, "symmetry": "E2g", "kinetic_energy_and_motion": "Ca 61%, O 28%"}, {"frequency_cm-1": 211, "symmetry": "E1g", "kinetic_energy_and_motion": "Ca 48%, O 38%"}, {"frequency_cm-1": 217, "symmetry": "Ag", "kinetic_energy_and_motion": "Ca 52%, O 24%, V 24%"}, {"frequency_cm-1": 230, "symmetry": "Ag", "kinetic_energy_and_motion": "Ca 45%, O 43%"}, {"frequency_cm-1": 232, "symmetry": "E2g", "kinetic_energy_and_motion": "O 84%, Ca 16%; turns O₂ groups"}, {"frequency_cm-1": 249, "symmetry": "E2g", "kinetic_energy_and_motion": "Ca 46%, O 37%, V 17%"}, {"frequency_cm-1": 281, "symmetry": "Ag", "kinetic_energy_and_motion": "Ca 78%, O 20%"}, {"frequency_cm-1": 281, "symmetry": "E1g", "kinetic_energy_and_motion": "O 74%, Ca 22%"}, {"frequency_cm-1": 351, "symmetry": "Ag", "kinetic_energy_and_motion": "O 77%"}, {"frequency_cm-1": 354, "symmetry": "E1g", "kinetic_energy_and_motion": "O 90%"}, {"frequency_cm-1": 365, "symmetry": "E2g", "kinetic_energy_and_motion": "O 93%"}, {"frequency_cm-1": 397, "symmetry": "E1g", "kinetic_energy_and_motion": "O 89%"}, {"frequency_cm-1": 401, "symmetry": "E2g", "kinetic_energy_and_motion": "O 71%, V 22%"}, {"frequency_cm-1": 410, "symmetry": "Ag", "kinetic_energy_and_motion": "O 85%"}, {"frequency_cm-1": 415, "symmetry": "E1g", "kinetic_energy_and_motion": "O 99%; turns O₂ groups"}, {"frequency_cm-1": 445, "symmetry": "Ag", "kinetic_energy_and_motion": "O 82%, V 16%"}, {"frequency_cm-1": 454, "symmetry": "E2g", "kinetic_energy_and_motion": "O 86%"}, {"frequency_cm-1": 802, "symmetry": "E2g", "kinetic_energy_and_motion": "O 69%, V 31%; stretches V–O"}, {"frequency_cm-1": 813, "symmetry": "Ag", "kinetic_energy_and_motion": "O 73%, V 26%; stretches V–O"}, {"frequency_cm-1": 835, "symmetry": "E1g", "kinetic_energy_and_motion": "O 67%, V 33%; stretches V–O"}, {"frequency_cm-1": 855, "symmetry": "E2g", "kinetic_energy_and_motion": "O 65%, V 35%; stretches V–O"}, {"frequency_cm-1": 878, "symmetry": "Ag", "kinetic_energy_and_motion": "O 85%; stretches V–O"}, {"frequency_cm-1": 879, "symmetry": "E2g", "kinetic_energy_and_motion": "O 97%; stretches V–O"}, {"frequency_cm-1": 905, "symmetry": "Ag", "kinetic_energy_and_motion": "O 76%, V 23%; stretches V–O"}, {"frequency_cm-1": 1275, "symmetry": "Ag", "kinetic_energy_and_motion": "O 100%; stretches O–O"}], "optical_modes_by_where_symmetry_allows_them": {"Raman": "13Ag + 9E1g + 13E2g", "infrared": "8Au + 12E1u", "neither Raman nor infrared": "9Bg + 13Bu + 9E2u"}}, "ground_state": {"method": "r²SCAN", "program": "dft", "energy_above_hull_meV_per_atom": 0, "magnetic_order": "ferromagnetic", "kind_of_order_is_decided_in_this_method": false}, "notes_on_the_results": {"notes": ["In frozen waves, with the same functional and other k-points, the mode nearest to the one at 48 cm⁻¹ lies at 76, so that frequency is doubtful.", "In r²SCAN the crystal has no gap, so any laser would be in resonance.", "Its harmonic spectrum, by frozen waves, has a mode of 900i cm⁻¹ at M. Harmonic force constants are symmetric, but those from this crystal's frozen waves depart from that by up to 2 eV/Å², where under 0.01 is usual. So the waves' forces are unsound, perhaps because the electrons didn't keep one state as the atoms moved, and they don't show whether the crystal would distort. The same may have spoilt the numbers here. r²SCAN can invent an imaginary mode in a magnetic metal: in our test it gave a stable ferromagnet (hcp Co) a large one, in two programs.", "The remaining notes are on the crystal's structure and ground state.", "The magnetic order is undecided, since the lowest states are too close to rank with confidence.", "The crystal's O₂ or O₃ groups have unpaired electrons, which r²SCAN spreads into a band. The superoxides of K, Rb and Cs are really insulators (Kováčik et al., 2012, arXiv:1206.1423), and this crystal may well be one too."]}, "run_times": {"this_property": ["r²SCAN finite-difference Γ-point phonons with their ground state (44 atoms, 175 k-points, spin-polarised): 3.3 h on 16 vCPUs (AMD EPYC)."]}}